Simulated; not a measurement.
{"formula": "Y5Sn3", "space_group": "P6_3/mcm", "property": "magnetic order and moments", "units": {"net spin moment": "μB per formula unit"}, "notes": ["The measured volume is a single paper's, mostly at room temperature, and other papers' can differ from it by 1 or 2%.", "A ground state's magnetic order is among collinear orders.", "A ground state's net spin moment is of the spins alone.", "A hybrid's magnetic order is among a few collinear orders from r²SCAN's search.", "The starting structure is a measured one from the Crystallography Open Database, with 16 atoms in the primitive cell.", "Each ground state has the lowest of a few collinear magnetic orders, which needn't be the real crystal's.", "A method without structure_from relaxed the crystal itself. Its time sums all of its runs on this crystal, with any search of magnetic orders. A method with structure_from starts from that ground state, whose runs its time leaves out, and so does one with relaxed_again_from, which then relaxes the crystal by its own method. Runs on elements and free atoms, which many crystals share, are mostly left out too. Machines differ, so like runs' times can differ severalfold. K-points are counted before symmetry."], "calculated": {"the local density approximation": [{"method": "LDA", "program": "our DFT code", "values": {"magnetic order": "none", "net spin moment": 0.0}, "volume_above_measured_percent": -4.6, "vCPU_hours": 0.15, "longest_run": "Our DFT code, LDA single point (16 atoms, 288 k-points): 17 s on 4 vCPUs (AMD EPYC)"}], "GGAs": [{"method": "BLYP", "program": "our DFT code", "values": {"magnetic order": "none", "net spin moment": 0.0}, "volume_above_measured_percent": 6.4, "vCPU_hours": 0.48, "longest_run": "Our DFT code, BLYP single point (32 atoms, 48 k-points, spin-polarised, light settings): 34 s on 16 vCPUs (AMD EPYC)"}, {"method": "PBE", "program": "VASP 6.6.1", "values": {"magnetic order": "none", "net spin moment": 0.0}, "volume_above_measured_percent": 2.3}, {"method": "PBE", "program": "our DFT code", "values": {"magnetic order": "none", "net spin moment": 0.0}, "volume_above_measured_percent": 2.3, "vCPU_hours": 0.49, "longest_run": "Our DFT code, PBE single point (16 atoms, 96 k-points, spin-polarised, light settings): 45 s on 4 vCPUs (AMD EPYC)"}, {"method": "PBEsol", "program": "our DFT code", "values": {"magnetic order": "none", "net spin moment": 0.0}, "volume_above_measured_percent": -1.7, "vCPU_hours": 0.43, "longest_run": "Our DFT code, PBEsol single point (16 atoms, 96 k-points, spin-polarised, light settings): 29 s on 4 vCPUs (AMD EPYC)"}, {"method": "PBEsol", "program": "VASP 6.6.1", "values": {"magnetic order": "none", "net spin moment": 0.0}, "volume_above_measured_percent": -1.7}, {"method": "revPBE", "program": "our DFT code", "values": {"magnetic order": "none", "net spin moment": 0.0}, "volume_above_measured_percent": 4.4, "vCPU_hours": 0.54, "longest_run": "Our DFT code, revPBE single point (16 atoms, 96 k-points, spin-polarised, light settings): 46 s on 4 vCPUs (AMD EPYC)"}, {"method": "RPBE", "program": "our DFT code", "values": {"magnetic order": "none", "net spin moment": 0.0}, "volume_above_measured_percent": 5.2, "vCPU_hours": 0.41, "longest_run": "Our DFT code, RPBE single point (16 atoms, 96 k-points, spin-polarised, light settings): 45 s on 4 vCPUs (AMD EPYC)"}], "GGAs with dispersion forces": [{"method": "BEEF-vdW", "program": "VASP 6.6.1", "values": {"magnetic order": "none", "net spin moment": 0.0}, "volume_above_measured_percent": 2.5}, {"method": "optB86b-vdW", "program": "VASP 6.6.1", "values": {"magnetic order": "none", "net spin moment": 0.0}, "volume_above_measured_percent": -0.3}, {"method": "PBE+D3", "program": "our DFT code", "values": {"magnetic order": "none", "net spin moment": 0.0}, "volume_above_measured_percent": -1.2, "vCPU_hours": 0.39, "longest_run": "Our DFT code, PBE+D3 single point (16 atoms, 96 k-points, spin-polarised, light settings): 47 s on 4 vCPUs (AMD EPYC)"}, {"method": "rev-vdW-DF2", "program": "VASP 6.6.1", "values": {"magnetic order": "none", "net spin moment": 0.0}, "volume_above_measured_percent": 0.0}, {"method": "revPBE+D3", "program": "our DFT code", "values": {"magnetic order": "none", "net spin moment": 0.0}, "volume_above_measured_percent": -2.2, "vCPU_hours": 0.57, "longest_run": "Our DFT code, revPBE+D3 single point (32 atoms, 48 k-points, spin-polarised, light settings): 38 s on 16 vCPUs (Intel Xeon)"}, {"method": "rVV10", "program": "VASP 6.6.1", "values": {"magnetic order": "none", "net spin moment": 0.0}, "volume_above_measured_percent": 3.1}, {"method": "vdW-DF-cx", "program": "VASP 6.6.1", "values": {"magnetic order": "none", "net spin moment": 0.0}, "volume_above_measured_percent": -1.4}, {"method": "vdW-DF2", "program": "VASP 6.6.1", "values": {"magnetic order": "none", "net spin moment": 0.0}, "volume_above_measured_percent": 7.9}, {"method": "vdW-DF3-opt2", "program": "VASP 6.6.1", "values": {"magnetic order": "none", "net spin moment": 0.0}, "volume_above_measured_percent": -0.4}], "meta-GGAs": [{"method": "LAK", "program": "VASP 6.6.1", "values": {"magnetic order": "none", "net spin moment": 0.0}, "volume_above_measured_percent": 5.9}, {"method": "MS2", "program": "VASP 6.6.1", "values": {"magnetic order": "none", "net spin moment": 0.0}, "volume_above_measured_percent": 5.0}, {"method": "r²SCAN", "program": "our DFT code", "qualified_as": {"magnetic order": "undecided"}, "values": {"magnetic order": "ferromagnetic", "net spin moment": 0.34}, "volume_above_measured_percent": 2.1, "vCPU_hours": 1.5, "longest_run": "Our DFT code, r²SCAN single point (16 atoms, 96 k-points, spin-polarised, light settings): 2.2 min on 4 vCPUs (AMD EPYC)"}, {"method": "r²SCAN", "program": "VASP 6.6.1", "qualified_as": {"magnetic order": "undecided"}, "values": {"magnetic order": "ferromagnetic", "net spin moment": 0.4}, "volume_above_measured_percent": 2.3}, {"method": "r²SCAN", "program": "ABINIT 10.8.3", "qualified_as": {"magnetic order": "undecided"}, "values": {"magnetic order": "ferromagnetic", "net spin moment": 0.4}, "volume_above_measured_percent": 2.2}, {"method": "r²SCAN+D3", "program": "our DFT code", "values": {"magnetic order": "none", "net spin moment": 0.0}, "volume_above_measured_percent": 0.5, "vCPU_hours": 1.9, "longest_run": "Our DFT code, r²SCAN+D3 single point (32 atoms, 48 k-points, spin-polarised, light settings): 2.3 min on 16 vCPUs (AMD EPYC)"}, {"method": "r²SCAN+D4", "program": "our DFT code", "qualified_as": {"magnetic order": "undecided"}, "values": {"magnetic order": "ferromagnetic", "net spin moment": 0.27}, "volume_above_measured_percent": 1.3, "vCPU_hours": 2.5, "longest_run": "Our DFT code, r²SCAN+D4 single point (32 atoms, 48 k-points, spin-polarised, light settings): 5.3 min on 16 vCPUs (AMD EPYC)"}, {"method": "r²SCAN+rVV10", "program": "our DFT code", "qualified_as": {"magnetic order": "undecided"}, "values": {"magnetic order": "ferromagnetic", "net spin moment": 0.25}, "volume_above_measured_percent": 1.0, "vCPU_hours": 2.8, "longest_run": "Our DFT code, r²SCAN+rVV10 single point (32 atoms, 48 k-points, spin-polarised, light settings): 3.2 min on 16 vCPUs (AMD EPYC)"}], "hybrid functionals": [{"method": "B3LYP", "program": "our DFT code", "values": {"magnetic order": "none", "net spin moment": 0.0}, "volume_above_measured_percent": 4.5, "vCPU_hours": 6.1, "longest_run": "Our DFT code, B3LYP relaxation (16 atoms, 36 k-points, 4 steps): 6.9 min on 16 vCPUs (Intel Xeon)"}, {"method": "HSE06", "program": "our DFT code", "values": {"magnetic order": "none", "net spin moment": 0.0}, "volume_above_measured_percent": 1.6, "vCPU_hours": 4.5, "longest_run": "Our DFT code, HSE06 single point (16 atoms, 36 k-points, spin-polarised): 4.0 min on 16 vCPUs (Intel Xeon)"}, {"method": "HSE06", "program": "VASP 6.6.1", "values": {"magnetic order": "none", "net spin moment": 0.0}, "volume_above_measured_percent": 1.5}, {"method": "HSE06+D3", "program": "our DFT code", "values": {"magnetic order": "none", "net spin moment": 0.0}, "volume_above_measured_percent": -3.5, "vCPU_hours": 5.9, "longest_run": "Our DFT code, HSE06+D3 relaxation (16 atoms, 36 k-points, 5 steps): 4.4 min on 16 vCPUs (AMD EPYC)"}, {"method": "HSEsol", "program": "our DFT code", "values": {"magnetic order": "none", "net spin moment": 0.0}, "volume_above_measured_percent": -1.2, "vCPU_hours": 4.6, "longest_run": "Our DFT code, HSEsol relaxation (16 atoms, 36 k-points, 5 steps): 4.5 min on 16 vCPUs (AMD EPYC)"}, {"method": "PBE0", "program": "our DFT code", "values": {"magnetic order": "none", "net spin moment": 0.0}, "volume_above_measured_percent": 1.4, "vCPU_hours": 9.4, "longest_run": "Our DFT code, PBE0 single point (16 atoms, 36 k-points, spin-polarised): 16 min on 16 vCPUs (Intel Xeon)"}, {"method": "r²SCAN0", "program": "our DFT code", "values": {"magnetic order": "none", "net spin moment": 0.0}, "volume_above_measured_percent": 1.6, "vCPU_hours": 6.6, "longest_run": "Our DFT code, r²SCAN0 single point (16 atoms, 36 k-points, spin-polarised): 5.7 min on 16 vCPUs (AMD EPYC)"}, {"method": "r²SCANh", "program": "our DFT code", "values": {"magnetic order": "none", "net spin moment": 0.0}, "volume_above_measured_percent": 1.9, "vCPU_hours": 6.1, "longest_run": "Our DFT code, r²SCANh relaxation (16 atoms, 36 k-points, 4 steps): 6.5 min on 16 vCPUs (AMD EPYC)"}]}, "without_a_value": [{"methods": ["AM05 in VASP"], "why": "Our set-up doesn't run it."}, {"methods": ["optB88-vdW in VASP"], "why": "Our set-up doesn't run it."}, {"methods": ["SCAN in VASP"], "why": "It gave no result. The electrons did not reach self-consistency."}, {"methods": ["revTPSS in VASP"], "why": "Our set-up doesn't run it."}, {"methods": ["r²SCAN-L in VASP"], "why": "Our set-up doesn't run it."}, {"methods": ["OFR2 in VASP"], "why": "Our set-up doesn't run it."}]}